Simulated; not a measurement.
{"formula": "SrCa3Te4", "space_group": "Cmmm", "property": "point defect", "of": {"defect": "Ca vacancy", "site": ["Ca", "4f", 0.25, 0.25, 0.5]}, "method": {"name": "HSE06 supercell at one k-point, with the atoms held where r²SCAN+rVV10 left them after a search in PBEsol, and corrected for its size", "program": "VASP 6.6.1, with our DFT code for the band gap and the permittivities, and pydefect 0.10.1 for the correction", "known_error": "This sort of defect wasn't checked systematically, but donors' levels deeper than 0.1 eV were 0.3 eV from measured ones on average, and anion vacancies' 0.5 eV; it binds localised holes less deeply than our study in r²SCAN, by up to 2 eV in the widest gaps."}, "notes": ["At a charge of 0 or above, the vacancy's holes can bond the anions around it in many ways. So further starting structures brought those anions together, or moved one towards the empty site. The most promising new structures, if any, were also relaxed in r²SCAN+rVV10, and count where it finds them clearly lower. A still lower one isn't ruled out.", "The remaining notes are on the crystal's structure and ground state.", "The gap in r²SCAN+rVV10 is typically 20 to 30% too narrow, by our tests.", "With spin–orbit coupling a gap in r²SCAN+rVV10 is usually too narrow, so it needn't be nearer the real one than the gap without."], "caution": "Some of these results are doubtful; see the notes after them.", "values": {"host_band_gap_eV": 2.31, "stable_charges": null, "transition_levels": [{"charges": "+2/-2", "above_valence_band_eV": null, "below_conduction_band_eV": null}]}, "structure": {"cell": {"a": 9.095, "b": 12.858, "c": 4.545}, "sites": [["Sr", "2a", 0, 0, 0], ["Ca", "2b", 0.5, 0, 0], ["Ca", "4f", 0.25, 0.25, 0.5], ["Te", "4h", 0.2586, 0, 0.5], ["Te", "4i", 0, 0.2543, 0]], "relaxed_in": "r²SCAN+rVV10", "starting_structure": "a calculated one from the Alexandria database"}, "ground_state": {"method": "r²SCAN+rVV10", "program": "our DFT code", "energy_above_hull_meV_per_atom": 9, "magnetic_order": "none"}, "notes_on_the_results": {"notes": ["Charges from +4 to −2 were calculated, in a supercell of 48 atoms whose images lie 12.0 Å apart. There, at one mean-value k-point, away from Γ, VASP relaxed 33 defect structures with PBEsol, and then, with r²SCAN+rVV10, the best at each charge that the defect held. A relaxation stops, often at its first step in the second functional, once it is predicted to gain under 4 meV more in the first or 8 meV in the second, and that gain is counted. One that runs out of steps may have up to 50 meV left. The size correction (after Kumagai and Oba) uses a static permittivity of 11.2. Of two sites it is on the one that is lowest at a charge of −2, by 0.33 eV in PBEsol. Its other charges were started only there, and on another site its levels may differ.", "VASP then ran HSE06 on four of the defect's structures and on the perfect cell, with the atoms held. Those are the states that were stable in r²SCAN or might become so, and the hybrid hasn't tested any other charge. The valence-band top is the perfect cell's highest level, moved by r²SCAN's step from its k-point to the true top, and the gap of 2.3 eV is HSE06's by our DFT code. These values leave out spin–orbit coupling, which narrows the ground state's gap by 0.27 eV.", "As the Fermi level rises through the gap, the defect's charge seems to go from +2 to −2. (+2/−2) isn't settled: at a charge of 0, a further hole may well be held like the one before it, but this method can't show by how much. The charge of +2 may not be stable at all, since the state at a charge of −1 may lie lower.", "Counting from the valence-band top, the study from r²SCAN+rVV10's energies, in the same gap, has (+2/−1) unsettled at 0.27 eV; (−1/−2) at 0.48 eV. That study's energy at a charge of −1 isn't plain r²SCAN's, whose self-interaction tends to spread a carrier. The trapped hole's energy is taken from its orbital, as calculated in the same structure without that carrier. Not all of that study's levels are settled.", "At a charge of −2, its 6 nearest Te (at first 3.22 Å away) move about 0.1 Å outwards. At a charge of +2, one Te atom nearby moves 2.6 Å, into the empty site, and then has 4 Te at 3.06 to 3.13 Å.", "With self-interaction taken out, the study in r²SCAN traps a hole 0.48 eV from the valence-band top, at a charge of −1. Methods can differ by half an eV or more on such a carrier, even on one structure.", "These further numbers aren't settled. A state at a charge of −1 isn't counted, since a carrier is bound less than in r²SCAN with its self-interaction taken out. If it is counted, then by HSE06's own states, at +2, +1, −1 and −2, the metastable (−1/−2) lies 0.22 eV above the valence-band top, and (+2/−2) lies 0.39 eV above the valence-band top. The energy of so spread a hole depends on the cell. At its one k-point, the perfect crystal's highest filled level lies 0.29 eV below the valence-band top, and the hole gains up to 0.08 eV by exchange with itself.", "At a charge of +2 it has in effect become Te on Ca's site beside a vacancy of Te. No barrier to that change was calculated, so a plain vacancy may persist, with other levels. Only the nearest neighbours are listed, so longer bonds may be left out."]}, "run_times": {"this_property": ["Our DFT code, r²SCAN single point, 2 runs (8 atoms): 9 s (32 k-points) and 18 s (128 k-points) on 4 vCPUs (AMD EPYC).", "Our DFT code, r²SCAN single point with band energies, 2 runs (8 atoms, 32 k-points): 10 s (bands at 15 k-points) and 16 s (bands at 63 k-points) on 4 vCPUs (AMD EPYC).", "Our DFT code, HSE06 single point with band energies (8 atoms, 45 k-points, bands at 1 k-point): 47 s on 16 vCPUs (Intel Xeon).", "Our DFT code, r²SCAN single point with band energies (8 atoms, 105 k-points, bands at 4 k-points): 10 s on 4 vCPUs (Intel Xeon).", "Our DFT code, r²SCAN DFPT Γ-point phonons, permittivity and Born charges with their ground state (8 atoms, 54 k-points, further k-points of its own for the field's response): 1.9 min on 16 vCPUs (Intel Xeon).", "pydefect, finite-size charge corrections, 40 runs: 2 to 5 s each on 4 vCPUs, summing to 99 s.", "Its runs, timed or not, include those on the perfect crystal, and the semilocal search for the defect's structures."]}}